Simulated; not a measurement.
{"formula": "V2Fe3Si", "space_group": "P6_3/mmc", "property": "magnetocrystalline anisotropy and orbital moments", "method": {"name": "r²SCAN with spin–orbit coupling, in the projected form, by second variation, summed by tetrahedra, without the spins' canting", "program": "dft", "known_error": "On 20 ferromagnetic metals in our tests, given their measured structures and orders, it had the measured easy direction for 16 and the anisotropy constant within a factor of two for 10, but another order can reverse its sign. r²SCAN has no unique form for spins that can tilt. On 60 random magnets with small cells, in the DFT code but with smearing, older PAW data and coarser k-meshes, the spin–orbit part in its multicollinear form, which we trust less, differed from the projected form's by a median of 21%, and had the other sign for 6."}, "notes": ["The anisotropy is for 0 K, and includes the dipolar energy. We haven't tested the orbital moments against measurements.", "The remaining notes are on the crystal's structure and ground state.", "r²SCAN puts the magnetic metals Cr, Fe and Co too low in energy beside many of their compounds, so one that has been made can seem unstable, most of all where that element is among its competing phases.", "r²SCAN can give a metal moments that are too large, or that the real one lacks, and can choose the wrong order."], "caution": "The crystal's structure or ground state is in some doubt; see the notes after the results.", "values": {"anisotropy_constant_MJ_per_m3": -0.16, "anisotropy_energy_meV_per_magnetic_atom": -0.015, "easy_plane_at_right_angles_to": "c", "direction_is_clear_of_the_k_point_error": true, "orbital_moments_μB": {"spins along c": {"V": -0.023, "Fe": 0.041}, "spins along a": {"V": -0.02, "Fe": 0.043}}}, "structure": {"cell": {"a": 4.674, "c": 7.664}, "sites": [["V", "4f", "1/3", "2/3", 0.0624], ["Fe", "6h", 0.8284, 0.6568, 0.25], ["Si", "2a", 0, 0, 0]], "relaxed_in": "r²SCAN", "starting_structure": "a calculated one from the Alexandria database"}, "ground_state": {"method": "r²SCAN", "program": "dft", "energy_above_hull_meV_per_atom": 86, "magnetic_order": "antiferromagnetic", "kind_of_order_is_decided_in_this_method": false}, "notes_on_the_results": {"notes": ["In the calculated order, spins are parallel out to 2.73 Å, and opposed in all of the Fe–V pairs at 2.74 Å and in 3/4 of the V–V pairs at 2.87 Å. The real crystal's pattern can be another.", "Spin–orbit coupling is added to the collinear state by second variation. In r²SCAN the spin moments within atomic spheres are V ±1.16, Fe ±2.08 μB. The magnetic atoms are taken to be those of V and Fe.", "The spins lie in the plane at right angles to c. Along c they cost 0.0146 meV per magnetic atom more, so K = −0.161 MJ/m³, to within about 0.028 from the k-points and how they are summed.", "In meV per magnetic atom, the energy along a less that along c is made of +0.0114 from spin–orbit coupling in second variation with smearing, +0.0051 from removing the smearing and −0.0311 from the dipolar fields between the atoms (without a sample's shape). Half the change in each element's spin–orbit energy is V −0.0083, Fe +0.0175, Si +0.0002. That splits what two elements cause together equally between them, and would add up to the first part if second order were exact.", "Orbital moments are means over a site's atoms, projected on orthogonalised (Löwdin) atomic orbitals, in second variation, and positive where parallel to the atom's spin.", "The dipolar part is summed over the spin density of the run without spin–orbit coupling. It leaves out each atom's field on itself, taking an atom to be all the points that lie nearest to it. With touching spheres as the atoms, it would be −0.0299 meV per magnetic atom, in place of −0.0311.", "In its projected form, r²SCAN sees the spin density only along the direction that is being tested, so a tilt of the spins away from that direction has no exchange field. Symmetry lets the spins cant when they lie along some of these directions. The projected form leaves out the energy of that canting, which can exceed the whole anisotropy, and reverse its sign.", "The finest k-mesh has 8,640 points. The directions' energies are summed on it by tetrahedra, which have no smearing but converge more slowly with the k-mesh. The density, the spin and orbital moments and the elements' shares have a Gaussian smearing of 0.1 eV. The PAW data and the cutoff, of 561 eV, are the defaults of the DFT code.", "The remaining notes are on the crystal's structure and ground state.", "The magnetic order is undecided, since the lowest states are too close to rank with confidence."]}, "run_times": {"this_property": ["r²SCAN single point (12 atoms, 320 k-points, spin-polarised): 22 s on 4 vCPUs (Intel Xeon).", "NumPy and SciPy, dipolar sum over the spin density: 5 s on 4 vCPUs (Intel Xeon).", "r²SCAN single point with force-theorem magnetic anisotropy, continued from the converged state, 2 runs (12 atoms, 320 k-points, spin-polarised): 3.6 min (2,560-point k-mesh for the non-self-consistent bands) and 9.0 min (8,640-point k-mesh for the non-self-consistent bands) on 4 vCPUs (Intel Xeon).", "Together these used 52 vCPU-minutes."]}}